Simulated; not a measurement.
{"series": "Wet etching of Si(OSi(OH)₃)F₂–OSi(OH)₃, with 3 further water molecules", "what_changes": "the etchant", "about": "These values are gathered from the members' own records, and the series may have further members that aren't given here. A pair of members is compared in the methods that have both. The methods disagree on it if two put it in opposite orders, each by more than any stated margin, and it's otherwise too close to tell if one is within that margin. Signs are counted likewise. A percentage is null where the mean size is within the margin. Agreement between methods doesn't show that they're right.", "quantities": [{"quantity": "the free-energy barrier at 25 °C, in kJ/mol, as the largest rise from the separate reactants, their complex or an intermediate", "methods_and_checks": ["Each cluster is a free molecule, whose name gives the bond that breaks after a dash, or as atoms 1 and 2 of its SMILES, and one step's rate isn't a film's etch rate. The functionals' values are def2-TZVPD single points by PySCF 2.15.1, in SMD water unless another continuum is named, on B3LYP-D4's structures, which a learned potential proposed, and with B3LYP-D4's vibrations. Any CCSD(T) is Psi4 1.11's DLPNO, with MP2's correction to the basis limit and ωB97M-V's solvation. The separate reactants are the cluster alone, and the etchant with its waters, each at 1 mol/L but for water, which is pure. Every method's barrier is along the path whose top is the lowest found by ωB97M-V, though it may start from a minimum beside that path, and every method's highest free energy is on that same path, which needn't be the lowest by the other methods. These calculations missed their check against measurements. ωB97M-V's barriers are 13 kJ/mol (17%) off on average for molecules in water, and order 49 of 53 clearly different pairs rightly, but its differences are about as far off as the measured ones are large. Against films' etch rates it's 27 kJ/mol (30%) off for Si, Ge and their compounds, and 44 (54%) too low for metals' oxides. It orders only 24 of 35 clear pairs of films rightly, and wrongly makes nitride faster than silica in dilute HF, and Ge slower than Si in H₂O₂.", {"for": ["OH⁻", "H₃O⁺ (hydrolysis)", "water, helped by H₃PO₄"], "about": "Water's own path also runs in such a bath, so a barrier above water's doesn't mean that this etchant slows the step."}, {"for": ["H₃O⁺ (hydrolysis)"], "about": "H₃O⁺ has to stay beside the bond, and one of its own few waters attacks, so its barrier is probably higher than in a bath. "}, {"for": ["HF with H₃O⁺"], "about": "The etchant's parts start together, and the cost of bringing them together from a dilute bath is left out."}], "members": [{"member": "water", "note": "Associative.", "ωB97M-V": 38.6, "PBE0-D3(BJ)": 43.9, "r²SCAN-D4": 36.8, "LC-ωPBE-D3(BJ)": 38.0, "ωB97M-V in C-PCM": 47.7}, {"member": "OH⁻", "note": "Associative.", "ωB97M-V": 51.1, "PBE0-D3(BJ)": 49.1, "r²SCAN-D4": 47.0, "LC-ωPBE-D3(BJ)": 53.4, "ωB97M-V in C-PCM": 47.6}, {"member": "H₃O⁺ (hydrolysis)", "note": "Associative.", "PBE0-D3(BJ)": 78.7, "r²SCAN-D4": 71.3, "LC-ωPBE-D3(BJ)": 78.1, "ωB97M-V in C-PCM": 84.6}, {"member": "HF", "note": "Associative.", "ωB97M-V": 36.1, "PBE0-D3(BJ)": 35.5, "r²SCAN-D4": 28.2, "LC-ωPBE-D3(BJ)": 40.2, "ωB97M-V in C-PCM": 41.6}, {"member": "F⁻", "note": "Associative.", "ωB97M-V": 48.1, "PBE0-D3(BJ)": 54.6, "r²SCAN-D4": 43.5, "LC-ωPBE-D3(BJ)": 46.1, "ωB97M-V in C-PCM": 56.5}, {"member": "HF₂⁻", "note": "Associative.", "ωB97M-V": 28.0, "r²SCAN-D4": 24.8, "LC-ωPBE-D3(BJ)": 32.4, "ωB97M-V in C-PCM": 30.8}, {"member": "HF with H₃O⁺", "note": "Associative. Its zero leaves out the coming together of HF and H₃O⁺ from a dilute bath, whose free energy is +21 kJ/mol by ωB97M-V at 1 mol/L, from three waters round each.", "ωB97M-V": 46.8, "PBE0-D3(BJ)": 47.6, "r²SCAN-D4": 42.8, "LC-ωPBE-D3(BJ)": 52.1, "ωB97M-V in C-PCM": 53.8}, {"member": "H₃PO₄", "note": "Associative.", "ωB97M-V": 51.4, "PBE0-D3(BJ)": 41.7, "r²SCAN-D4": 35.4, "LC-ωPBE-D3(BJ)": 43.4, "ωB97M-V in C-PCM": 49.7}, {"member": "water, helped by H₃PO₄", "note": "Associative.", "ωB97M-V": 52.5, "PBE0-D3(BJ)": 56.1, "r²SCAN-D4": 50.8, "LC-ωPBE-D3(BJ)": 49.3, "ωB97M-V in C-PCM": 60.0}]}, {"quantity": "the path's highest free energy above the separate reactants at 25 °C, in kJ/mol", "methods_and_checks": ["Each cluster is a free molecule, whose name gives the bond that breaks after a dash, or as atoms 1 and 2 of its SMILES, and one step's rate isn't a film's etch rate. The functionals' values are def2-TZVPD single points by PySCF 2.15.1, in SMD water unless another continuum is named, on B3LYP-D4's structures, which a learned potential proposed, and with B3LYP-D4's vibrations. Any CCSD(T) is Psi4 1.11's DLPNO, with MP2's correction to the basis limit and ωB97M-V's solvation. The separate reactants are the cluster alone, and the etchant with its waters, each at 1 mol/L but for water, which is pure. Every method's barrier is along the path whose top is the lowest found by ωB97M-V, though it may start from a minimum beside that path, and every method's highest free energy is on that same path, which needn't be the lowest by the other methods. These calculations missed their check against measurements. ωB97M-V's barriers are 13 kJ/mol (17%) off on average for molecules in water, and order 49 of 53 clearly different pairs rightly, but its differences are about as far off as the measured ones are large. Against films' etch rates it's 27 kJ/mol (30%) off for Si, Ge and their compounds, and 44 (54%) too low for metals' oxides. It orders only 24 of 35 clear pairs of films rightly, and wrongly makes nitride faster than silica in dilute HF, and Ge slower than Si in H₂O₂.", {"for": ["OH⁻", "H₃O⁺ (hydrolysis)", "water, helped by H₃PO₄"], "about": "Water's own path also runs in such a bath, so a barrier above water's doesn't mean that this etchant slows the step."}, {"for": ["H₃O⁺ (hydrolysis)"], "about": "H₃O⁺ has to stay beside the bond, and one of its own few waters attacks, so its barrier is probably higher than in a bath. "}, {"for": ["HF with H₃O⁺"], "about": "The etchant's parts start together, and the cost of bringing them together from a dilute bath is left out."}], "members": [{"member": "water", "ωB97M-V": 38.6, "PBE0-D3(BJ)": 35.3, "r²SCAN-D4": 27.5, "LC-ωPBE-D3(BJ)": 36.8, "ωB97M-V in C-PCM": 47.7}, {"member": "OH⁻", "ωB97M-V": -15.8, "PBE0-D3(BJ)": -11.8, "r²SCAN-D4": -19.9, "LC-ωPBE-D3(BJ)": -7.5, "ωB97M-V in C-PCM": -20.6}, {"member": "H₃O⁺ (hydrolysis)", "PBE0-D3(BJ)": 78.7, "r²SCAN-D4": 71.3, "LC-ωPBE-D3(BJ)": 78.1, "ωB97M-V in C-PCM": 84.6}, {"member": "HF", "ωB97M-V": 36.1, "PBE0-D3(BJ)": 35.5, "r²SCAN-D4": 28.2, "LC-ωPBE-D3(BJ)": 40.2, "ωB97M-V in C-PCM": 41.6}, {"member": "F⁻", "ωB97M-V": 33.0, "PBE0-D3(BJ)": 39.4, "r²SCAN-D4": 20.5, "LC-ωPBE-D3(BJ)": 37.8, "ωB97M-V in C-PCM": 34.8}, {"member": "HF₂⁻", "ωB97M-V": 28.0, "r²SCAN-D4": 10.0, "LC-ωPBE-D3(BJ)": 32.4, "ωB97M-V in C-PCM": 27.3}, {"member": "HF with H₃O⁺", "ωB97M-V": 46.8, "PBE0-D3(BJ)": 47.6, "r²SCAN-D4": 42.8, "LC-ωPBE-D3(BJ)": 52.1, "ωB97M-V in C-PCM": 53.8}, {"member": "H₃PO₄", "ωB97M-V": 51.4, "PBE0-D3(BJ)": 41.7, "r²SCAN-D4": 35.4, "LC-ωPBE-D3(BJ)": 43.4, "ωB97M-V in C-PCM": 49.7}, {"member": "water, helped by H₃PO₄", "ωB97M-V": 52.5, "PBE0-D3(BJ)": 43.3, "r²SCAN-D4": 36.8, "LC-ωPBE-D3(BJ)": 47.0, "ωB97M-V in C-PCM": 60.0}]}, {"quantity": "the free energy of the whole reaction with the neutral reagent, between separate molecules with no explicit water at 25 °C, in kJ/mol", "methods_and_checks": ["Each cluster is a free molecule, whose name gives the bond that breaks after a dash, or as atoms 1 and 2 of its SMILES, and one step's rate isn't a film's etch rate. The functionals' values are def2-TZVPD single points by PySCF 2.15.1, in SMD water unless another continuum is named, on B3LYP-D4's structures, which a learned potential proposed, and with B3LYP-D4's vibrations. Any CCSD(T) is Psi4 1.11's DLPNO, with MP2's correction to the basis limit and ωB97M-V's solvation. The separate reactants are the cluster alone, and the etchant with its waters, each at 1 mol/L but for water, which is pure.", "Against eight measured equilibria, ωB97M-V's net reactions are 28 kJ/mol (109%) too favourable for the four in which HF replaces a borate's OH, and 6 (47%) off on average for the rest.", {"for": ["HF"], "about": "Against the NBS tables (Wagman et al., J. Phys. Chem. Ref. Data 11, Suppl. 2, 1982), ωB97M-V in SMD hydrates a lone HF 14 kJ/mol (43%) too weakly, and a water 4 kJ/mol (16%) too strongly, which by itself makes the side with HF too high."}], "members": [{"member": "water", "ωB97M-V": 4.5, "PBE0-D3(BJ)": 7.0, "r²SCAN-D4": 6.2, "LC-ωPBE-D3(BJ)": 6.0, "CCSD(T)": 5.0, "ωB97M-V in C-PCM": 6.7}, {"member": "HF", "ωB97M-V": -17.3, "PBE0-D3(BJ)": -13.8, "r²SCAN-D4": -18.5, "LC-ωPBE-D3(BJ)": -13.8, "CCSD(T)": -19.0, "ωB97M-V in C-PCM": -12.8}, {"member": "H₃PO₄", "ωB97M-V": 15.6, "PBE0-D3(BJ)": 14.0, "r²SCAN-D4": 15.4, "LC-ωPBE-D3(BJ)": 13.5, "CCSD(T)": 14.3, "ωB97M-V in C-PCM": 18.0}], "agreement": {"margin": 4.0, "all methods": {"on_each_member's_sign": {"agree": 3, "disagree": 0}, "on_each_pair's_order": {"agree": 3, "disagree": 0}}, "PBE0-D3(BJ) against ωB97M-V": {"on_each_member's_sign": {"agree": 3, "disagree": 0}, "on_each_pair's_order": {"agree": 3, "disagree": 0}, "mean_difference": 1.47, "mean_absolute_difference_as_percent_of_the_mean_size": 20.3, "mean_absolute_difference_in_changes_between_members_as_percent_of_their_mean_size": 15.5}, "r²SCAN-D4 against ωB97M-V": {"on_each_member's_sign": {"agree": 3, "disagree": 0}, "on_each_pair's_order": {"agree": 3, "disagree": 0}, "mean_difference": 0.1, "mean_absolute_difference_as_percent_of_the_mean_size": 8.3, "mean_absolute_difference_in_changes_between_members_as_percent_of_their_mean_size": 8.8}, "LC-ωPBE-D3(BJ) against ωB97M-V": {"on_each_member's_sign": {"agree": 3, "disagree": 0}, "on_each_pair's_order": {"agree": 3, "disagree": 0}, "mean_difference": 0.967, "mean_absolute_difference_as_percent_of_the_mean_size": 19.0, "mean_absolute_difference_in_changes_between_members_as_percent_of_their_mean_size": 17.0}, "CCSD(T) against ωB97M-V": {"on_each_member's_sign": {"agree": 3, "disagree": 0}, "on_each_pair's_order": {"agree": 3, "disagree": 0}, "mean_difference": -0.833, "mean_absolute_difference_as_percent_of_the_mean_size": 9.4, "mean_absolute_difference_in_changes_between_members_as_percent_of_their_mean_size": 6.7}, "ωB97M-V in C-PCM against ωB97M-V": {"on_each_member's_sign": {"agree": 3, "disagree": 0}, "on_each_pair's_order": {"agree": 3, "disagree": 0}, "mean_difference": 3.03, "mean_absolute_difference_as_percent_of_the_mean_size": 24.3, "mean_absolute_difference_in_changes_between_members_as_percent_of_their_mean_size": 7.0}}}]}